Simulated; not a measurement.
{"material": "CuAu(101) on Si₃N₄(10−10) (β-silicon nitride structure)", "family": "metal films on covalent crystals", "design": {"metal": "CuAu(101)", "substrate": "Si3N4(10-10)"}, "interface": "CuAu(101) on Si₃N₄(10−10) (β-silicon nitride structure)", "metal_structure": "L1₀", "model": "A clean film on a clean face, at 0 K. It is strained to a common cell with at least six of its atoms to a layer, and never to a smaller one or a multiple of that, even where the two lattices match, so it usually meets the face at many different sites. The work of adhesion is the work to part them, or twice the metal's surface energy if that is less. The contact angle follows from it by the Young–Dupré equation.", "method": "r²SCAN+rVV10 with PAW at 450 eV, in the DFT code. The learned potential PET-MAD searched for the face's reconstruction and the film's placing, and DFT relaxed the lowest that it found, with the ceramic's lower half held and the film's outer layers rigid. There is no dipole correction. Each material's crystal and surface energy, and an insulator's band edges, were calculated once beforehand, and aren't among this design's timed runs.", "check_against_measurements": {"summary": "This method failed its check. The work of adhesion was compared with published wetting, mostly read at second hand. Nearly all is of liquid drops, whose works were divided by 0.78, the median ratio of the liquids' measured tensions to the calculated surface energies. On 27 pairs, changes were 0.65 J/m² off, where 0.45 was allowed and predicting none gives 0.61, and the values were 0.7 J/m² too high on average, perhaps because the measured faces were oxidised. Changes of metal on one crystal were 0.44 off, against 0.70, and changes of crystal 0.92, against 0.36. The angle was not scored, and the height and the barrier are unchecked. Only six of the listed crystals were compared, and no film of Sb, Bi or a compound.", "properties": {}}, "warnings": ["The film is perfectly ordered, and none of its elements is let gather at a face. Its contact angle is only formal."], "work_of_adhesion_J_per_m2": 1.55, "work_to_part_J_per_m2": 1.55, "work_to_part_before_sides_relax_J_per_m2": 2.48, "work_to_part_by_PET_MAD_J_per_m2": 0.87, "given_back_as_sides_relax_J_per_m2": {"film": 0.32, "ceramic": 0.62}, "contact_angle_degrees": 84, "metal_surface_energy_J_per_m2": 1.41, "ceramic_surface_energy_mean_of_both_faces_J_per_m2": 2.86, "first_layer_above_highest_ceramic_atom_angstrom": 1.95, "first_layer_to_nearest_ceramic_atom": {"Au–Si": {"least_angstrom": 2.35, "mean_angstrom": 3.03, "film_atoms": 7, "film_atoms_near_the_least": 3, "near_means_within_angstrom": 0.35}, "Au–N": {"least_angstrom": 2.32, "mean_angstrom": 2.94, "film_atoms": 7, "film_atoms_near_the_least": 2, "near_means_within_angstrom": 0.35}, "Cu–Si": {"least_angstrom": 2.54, "mean_angstrom": 2.85, "film_atoms": 7, "film_atoms_near_the_least": 4, "near_means_within_angstrom": 0.35}, "Cu–N": {"least_angstrom": 1.95, "mean_angstrom": 2.49, "film_atoms": 7, "film_atoms_near_the_least": 2, "near_means_within_angstrom": 0.35}}, "in_the_top_angstrom_of_a_cell_of_the_bare_face": "3 N and 3 Si", "area_angstrom2": 88.2, "film_principal_strains": [0.0307, -0.0526], "angle_as_laid_between_film_shortest_in_plane_bond_and_face_shortest_repeat_degrees": 38.1, "k_mesh": [3, 3, 1], "electron_barrier_with_HSE06_edges_eV": 3.59, "ceramic_HSE06_gap_on_its_mesh_eV": 5.77, "barrier_range_over_the_middle_atoms_eV": 0.91, "barrier_definition": "The bulk's HSE06 conduction edge, lined up on the electrostatic potential at the slab's middle atoms, less the slab's r²SCAN+rVV10 Fermi level. The range is the span of those atoms' line-ups. That span is between single sites of a thin, relaxed slab, and isn't the mean's error. In 173 test designs the innermost atoms alone moved the mean by at most about 0.25 eV.", "bulk_HSE06_and_r2SCAN_edges_seconds_on_16_CPUs": 40, "crystals": ["CuAu is indexed in P4/mmm, with a = 2.845 Å, c = 3.533 Å, as DFT relaxed it. It started from the Crystallography Open Database's entry 9004223, which PET-MAD relaxed first."], "structure_relaxed_by_PET_MAD": {"cell_angstrom": [[-7.595, 5.808, 0.0], [-7.595, -5.808, 0.0], [0.0, 0.0, 31.433]], "elements": ["Si", "Si", "Si", "Si", "N", "N", "N", "N", "N", "N", "N", "N", "N", "N", "N", "N", "Si", "Si", "Si", "Si", "Si", "Si", "Si", "Si", "N", "N", "N", "N", "N", "N", "N", "N", "Si", "Si", "Si", "Si", "Si", "Si", "Si", "Si", "N", "N", "N", "N", "N", "N", "N", "N", "N", "N", "N", "N", "Si", "Si", "Si", "Si", "Si", "Si", "Si", "Si", "N", "N", "N", "N", "N", "N", "N", "N", "N", "N", "N", "N", "Si", "Si", "Si", "Si", "Si", "Si", "Si", "Si", "N", "N", "N", "N", "N", "N", "N", "N", "Si", "Si", "Si", "Si", "Si", "Si", "Si", "Si", "N", "N", "N", "N", "N", "N", "N", "N", "N", "N", "N", "N", "Si", "Si", "Si", "Si", "Cu", "Cu", "Cu", "Cu", "Cu", "Cu", "Cu", "Au", "Au", "Au", "Au", "Au", "Au", "Au", "Cu", "Cu", "Cu", "Cu", "Cu", "Cu", "Cu", "Au", "Au", "Au", "Au", "Au", "Au", "Au", "Cu", "Cu", "Cu", "Cu", "Cu", "Cu", "Cu", "Au", "Au", "Au", "Au", "Au", "Au", "Au", "Cu", "Cu", "Cu", "Cu", "Cu", "Cu", "Cu", "Au", "Au", "Au", "Au", "Au", "Au", "Au"], "positions_angstrom": [[-6.897, 3.63, 6.013], [-6.897, 0.726, 6.013], [-6.897, -5.082, 6.013], [-6.897, -2.178, 6.013], [-10.948, -0.727, 5.623], [-3.353, 2.177, 5.623], [-10.948, 2.177, 5.623], [-3.353, -0.727, 5.623], [-13.818, -0.726, 5.5], [-6.223, 2.178, 5.5], [-6.223, -3.63, 5.5], [-6.223, -0.726, 5.5], [-8.542, -2.178, 6.26], [-8.542, -5.082, 6.26], [-8.542, 0.726, 6.26], [-8.542, 3.63, 6.26], [-9.547, -0.726, 6.452], [-9.547, -3.63, 6.452], [-9.547, 2.178, 6.452], [-1.952, -0.726, 6.452], [-12.309, -0.726, 6.474], [-4.714, 2.178, 6.474], [-12.309, 2.178, 6.474], [-4.714, -0.726, 6.474], [-5.263, 3.63, 7.446], [-5.263, 0.726, 7.446], [-12.858, 0.726, 7.446], [-5.263, -2.178, 7.446], [-9.944, -0.726, 8.165], [-9.944, -3.63, 8.165], [-9.944, 2.178, 8.165], [-2.349, -0.726, 8.165], [-10.021, -2.178, 9.063], [-2.426, 0.726, 9.063], [-10.021, 0.726, 9.063], [-10.021, 3.63, 9.063], [-5.419, 3.63, 9.233], [-5.419, 0.726, 9.233], [-13.014, 0.726, 9.233], [-5.419, -2.178, 9.233], [-13.874, -0.726, 9.655], [-6.279, 2.178, 9.655], [-6.279, -3.63, 9.655], [-6.279, -0.726, 9.655], [-8.632, -2.178, 10.09], [-1.037, 0.726, 10.09], [-8.632, 0.726, 10.09], [-8.632, 3.63, 10.09], [-11.47, -2.178, 10.01], [-3.875, 0.726, 10.01], [-11.47, 0.726, 10.01], [-3.875, -2.178, 10.01], [-7.807, -0.726, 10.495], [-7.807, -3.63, 10.495], [-7.807, 2.178, 10.495], [-7.807, 5.082, 10.495], [-11.241, -2.19, 11.727], [-3.657, 0.726, 11.726], [-11.226, 0.721, 11.725], [-3.648, -2.17, 11.725], [-7.589, -0.732, 12.194], [-7.566, -3.639, 12.23], [-7.588, 2.189, 12.203], [-7.564, 5.088, 12.238], [-10.416, -0.741, 12.183], [-10.41, -3.64, 12.184], [-10.421, 2.188, 12.181], [-2.818, -0.719, 12.18], [-5.178, 3.614, 12.544], [-5.195, 0.729, 12.516], [-12.76, 0.718, 12.545], [-5.183, -2.167, 12.535], [-13.6, -0.741, 12.968], [-6.053, 2.166, 12.975], [-6.006, -3.629, 12.952], [-6.053, -0.71, 12.955], [-9.0, -0.737, 13.187], [-9.006, -3.642, 13.193], [-9.006, 2.189, 13.189], [-1.416, -0.725, 13.193], [-9.029, -2.201, 14.128], [-1.427, 0.717, 14.149], [-9.094, 0.727, 14.085], [-9.056, 3.648, 14.133], [-13.67, -0.761, 14.801], [-6.369, 2.149, 14.679], [-6.096, -3.625, 14.758], [-6.394, -0.681, 14.646], [-6.577, 3.513, 15.709], [-6.568, 0.724, 15.674], [-6.613, -5.081, 15.724], [-6.584, -2.076, 15.627], [-9.398, -2.192, 15.835], [-1.834, 0.733, 15.854], [-9.412, 0.726, 15.786], [-9.395, 3.652, 15.85], [-10.392, -0.738, 16.013], [-10.351, -3.625, 16.142], [-10.381, 2.189, 16.045], [-2.736, -0.716, 16.196], [-5.102, 3.583, 16.696], [-5.143, 0.725, 16.744], [-12.681, 0.726, 16.643], [-5.102, -2.123, 16.55], [-7.912, -2.144, 16.63], [-7.956, -5.013, 16.664], [-7.97, 0.724, 16.605], [-7.929, 3.626, 16.652], [-12.068, -0.768, 16.099], [-4.188, 2.147, 17.099], [-12.058, 2.209, 16.087], [-4.227, -0.734, 17.051], [-15.725, 1.562, 18.528], [-11.355, 0.339, 19.228], [-22.644, -1.87, 18.536], [-16.742, -0.649, 19.204], [-12.507, -2.296, 19.071], [-17.789, -3.202, 19.245], [-21.047, 1.017, 19.029], [-18.373, 1.481, 19.257], [-14.026, -0.196, 19.343], [-17.53, 4.032, 19.275], [-19.339, -1.076, 19.374], [-15.198, -2.659, 18.945], [-20.636, -3.454, 19.358], [-16.103, -5.244, 18.898], [-18.067, 2.816, 21.548], [-13.776, 1.152, 21.568], [-24.497, -0.43, 21.395], [-19.184, 0.335, 21.574], [-14.86, -1.42, 21.438], [-20.281, -2.164, 21.585], [-15.879, -3.853, 21.221], [-16.412, 0.766, 21.363], [-12.063, -0.955, 21.444], [-15.333, 3.22, 21.087], [-17.473, -1.765, 21.499], [-20.776, 2.365, 21.375], [-18.571, -4.254, 21.505], [-21.83, -0.135, 21.27], [-15.389, 1.757, 23.717], [-11.049, 0.098, 23.717], [-21.899, -1.562, 23.717], [-16.474, -0.732, 23.717], [-19.729, 3.417, 23.717], [-17.559, -3.221, 23.717], [-20.814, 0.928, 23.717], [-18.102, 1.342, 23.717], [-13.762, -0.317, 23.717], [-17.017, 3.832, 23.717], [-19.187, -1.147, 23.717], [-14.847, -2.806, 23.717], [-20.272, -3.636, 23.717], [-23.527, 0.513, 23.717], [-17.097, 2.41, 25.933], [-12.757, 0.751, 25.933], [-23.607, -0.909, 25.933], [-18.182, -0.079, 25.933], [-13.842, -1.738, 25.933], [-19.267, -2.568, 25.933], [-22.522, 1.58, 25.933], [-15.469, 0.336, 25.933], [-18.724, 4.484, 25.933], [-14.384, 2.825, 25.933], [-16.554, -2.153, 25.933], [-19.809, 1.995, 25.933], [-17.639, -4.642, 25.933], [-20.894, -0.494, 25.933]]}, "structure_relaxed_by_DFT": {"cell_angstrom": [[-7.595, 5.808, 0.0], [-7.595, -5.808, 0.0], [0.0, 0.0, 31.433]], "elements": ["Si", "Si", "Si", "Si", "N", "N", "N", "N", "N", "N", "N", "N", "N", "N", "N", "N", "Si", "Si", "Si", "Si", "Si", "Si", "Si", "Si", "N", "N", "N", "N", "N", "N", "N", "N", "Si", "Si", "Si", "Si", "Si", "Si", "Si", "Si", "N", "N", "N", "N", "N", "N", "N", "N", "N", "N", "N", "N", "Si", "Si", "Si", "Si", "Si", "Si", "Si", "Si", "N", "N", "N", "N", "N", "N", "N", "N", "N", "N", "N", "N", "Si", "Si", "Si", "Si", "Si", "Si", "Si", "Si", "N", "N", "N", "N", "N", "N", "N", "N", "Si", "Si", "Si", "Si", "Si", "Si", "Si", "Si", "N", "N", "N", "N", "N", "N", "N", "N", "N", "N", "N", "N", "Si", "Si", "Si", "Si", "Cu", "Cu", "Cu", "Cu", "Cu", "Cu", "Cu", "Au", "Au", "Au", "Au", "Au", "Au", "Au", "Cu", "Cu", "Cu", "Cu", "Cu", "Cu", "Cu", "Au", "Au", "Au", "Au", "Au", "Au", "Au", "Cu", "Cu", "Cu", "Cu", "Cu", "Cu", "Cu", "Au", "Au", "Au", "Au", "Au", "Au", "Au", "Cu", "Cu", "Cu", "Cu", "Cu", "Cu", "Cu", "Au", "Au", "Au", "Au", "Au", "Au", "Au"], "positions_angstrom": [[-6.897, 3.63, 6.013], [-6.897, 0.726, 6.013], [-6.897, -5.082, 6.013], [-6.897, -2.178, 6.013], [-10.948, -0.727, 5.623], [-3.353, 2.177, 5.623], [-10.948, 2.177, 5.623], [-3.353, -0.727, 5.623], [-13.818, -0.726, 5.5], [-6.223, 2.178, 5.5], [-6.223, -3.63, 5.5], [-6.223, -0.726, 5.5], [-8.542, -2.178, 6.26], [-8.542, -5.082, 6.26], [-8.542, 0.726, 6.26], [-8.542, 3.63, 6.26], [-9.547, -0.726, 6.452], [-9.547, -3.63, 6.452], [-9.547, 2.178, 6.452], [-1.952, -0.726, 6.452], [-12.309, -0.726, 6.474], [-4.714, 2.178, 6.474], [-12.309, 2.178, 6.474], [-4.714, -0.726, 6.474], [-5.263, 3.63, 7.446], [-5.263, 0.726, 7.446], [-12.858, 0.726, 7.446], [-5.263, -2.178, 7.446], [-9.944, -0.726, 8.165], [-9.944, -3.63, 8.165], [-9.944, 2.178, 8.165], [-2.349, -0.726, 8.165], [-10.021, -2.178, 9.063], [-2.426, 0.726, 9.063], [-10.021, 0.726, 9.063], [-10.021, 3.63, 9.063], [-5.419, 3.63, 9.233], [-5.419, 0.726, 9.233], [-13.014, 0.726, 9.233], [-5.419, -2.178, 9.233], [-13.874, -0.726, 9.655], [-6.279, 2.178, 9.655], [-6.279, -3.63, 9.655], [-6.279, -0.726, 9.655], [-8.632, -2.178, 10.09], [-1.037, 0.726, 10.09], [-8.632, 0.726, 10.09], [-8.632, 3.63, 10.09], [-11.47, -2.178, 10.01], [-3.875, 0.726, 10.01], [-11.47, 0.726, 10.01], [-3.875, -2.178, 10.01], [-7.807, -0.726, 10.495], [-7.807, -3.63, 10.495], [-7.807, 2.178, 10.495], [-7.807, 5.082, 10.495], [-11.233, -2.184, 11.731], [-3.646, 0.726, 11.731], [-11.233, 0.729, 11.73], [-3.651, -2.178, 11.729], [-7.59, -0.719, 12.202], [-7.59, -3.639, 12.19], [-7.592, 2.186, 12.206], [-7.576, 5.075, 12.234], [-10.414, -0.728, 12.191], [-10.406, -3.635, 12.186], [-10.411, 2.185, 12.184], [-2.817, -0.729, 12.183], [-5.186, 3.619, 12.503], [-5.198, 0.728, 12.484], [-12.784, 0.724, 12.495], [-5.203, -2.176, 12.481], [-13.602, -0.734, 12.95], [-6.043, 2.169, 12.955], [-6.043, -3.628, 12.928], [-6.039, -0.721, 12.945], [-8.999, -0.719, 13.205], [-8.994, -3.635, 13.199], [-9.005, 2.188, 13.21], [-1.42, -0.735, 13.209], [-9.033, -2.181, 14.126], [-1.444, 0.714, 14.135], [-9.077, 0.741, 14.135], [-9.05, 3.634, 14.167], [-13.663, -0.745, 14.744], [-6.311, 2.157, 14.661], [-6.343, -3.624, 14.617], [-6.293, -0.711, 14.645], [-6.472, 3.552, 15.674], [-6.455, 0.71, 15.648], [-6.479, -5.017, 15.639], [-6.412, -2.172, 15.584], [-9.262, -2.187, 15.85], [-1.716, 0.731, 15.855], [-9.289, 0.744, 15.866], [-9.295, 3.636, 15.909], [-10.238, -0.734, 16.107], [-10.214, -3.617, 16.155], [-10.196, 2.183, 16.284], [-2.603, -0.711, 16.258], [-4.971, 3.598, 16.622], [-5.011, 0.738, 16.67], [-12.556, 0.759, 16.508], [-4.94, -2.193, 16.502], [-7.757, -2.173, 16.618], [-7.819, -5.04, 16.626], [-7.814, 0.688, 16.631], [-7.794, 3.636, 16.66], [-11.912, -0.734, 16.113], [-4.072, 2.162, 17.061], [-11.731, 2.176, 17.069], [-4.151, -0.745, 16.999], [-15.573, 1.696, 18.376], [-11.26, 0.405, 19.122], [-22.492, -1.745, 18.463], [-16.667, -0.517, 18.992], [-12.41, -2.166, 18.987], [-17.762, -3.153, 19.066], [-20.928, 1.162, 18.948], [-18.27, 1.601, 19.227], [-13.959, -0.107, 19.294], [-17.387, 4.133, 19.241], [-19.276, -0.955, 19.342], [-15.121, -2.562, 18.93], [-20.505, -3.397, 19.298], [-15.93, -5.177, 18.923], [-17.861, 2.88, 21.5], [-13.606, 1.208, 21.522], [-24.289, -0.392, 21.362], [-18.972, 0.382, 21.525], [-14.672, -1.376, 21.402], [-20.098, -2.121, 21.542], [-15.667, -3.801, 21.216], [-16.237, 0.812, 21.214], [-11.883, -0.889, 21.33], [-15.135, 3.265, 20.962], [-17.272, -1.724, 21.324], [-20.567, 2.418, 21.292], [-18.343, -4.209, 21.411], [-21.618, -0.085, 21.172], [-15.104, 1.751, 23.607], [-10.764, 0.091, 23.607], [-21.614, -1.568, 23.607], [-16.189, -0.738, 23.607], [-19.444, 3.41, 23.607], [-17.274, -3.228, 23.607], [-20.529, 0.921, 23.607], [-17.816, 1.336, 23.607], [-13.476, -0.324, 23.607], [-16.731, 3.825, 23.607], [-18.901, -1.153, 23.607], [-14.561, -2.813, 23.607], [-19.986, -3.642, 23.607], [-23.241, 0.506, 23.607], [-16.811, 2.404, 25.823], [-12.471, 0.744, 25.823], [-23.321, -0.915, 25.823], [-17.896, -0.085, 25.823], [-13.556, -1.745, 25.823], [-18.981, -2.575, 25.823], [-22.236, 1.574, 25.823], [-15.184, 0.329, 25.823], [-18.439, 4.478, 25.823], [-14.099, 2.819, 25.823], [-16.269, -2.16, 25.823], [-19.524, 1.989, 25.823], [-17.354, -4.649, 25.823], [-20.609, -0.5, 25.823]]}, "notes_on_the_results": {"warnings": ["The ceramic's top, from which the height is taken, is at its highest Si, and 0.38 Å above the bare face's. Of the atoms in its outer 1 Å, 3 of 12 Si have risen by 0.50 to 0.91 Å, 2 of 12 N have risen by 0.12 to 0.23 Å, 1 of 12 Si has sunk by 0.13 Å and 2 of 12 N have sunk by 0.18 to 0.19 Å. The rest have kept their heights within 0.1 Å."]}, "run_times": ["search of a film's placings with PET-MAD (168 atoms): 174 s on 16 vCPUs (AMD EPYC).", "r²SCAN+rVV10 relaxation of a slab, 5 runs (56 to 168 atoms): 108 to 3,460 s each on 16 vCPUs (Intel Xeon).", "r²SCAN+rVV10 levels of a slab (168 atoms): 189 s on 16 vCPUs (Intel Xeon)."]}